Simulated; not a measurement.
{"what": "The least recoil energy that knocks Si(OH) off a surface, as in sputtering and in the ion step of plasma atomic layer etching", "surface": "Si₀.₅Ge₀.₅(100), with OH on each dimer's Si and H on its Ge, on alternate sides of the row", "kick": "It's given to the group Si(OH), led by its Si, along the outward normal. All its atoms get the same velocity, whereas a real collision usually hits one. Of a recoil of the Si alone, only 62% would be the motion of the group as a whole, so its threshold could be quite different.", "series": "Other records change the material, its ending, the modifier, its coverage, the kicked atoms or the angle.", "method": "Born–Oppenheimer molecular dynamics in plane-wave PAW DFT, with r²SCAN in VASP, a cutoff of 400 eV and no dipole correction. It has a shifted 2×2 mesh, Gaussian smearing of 0.08 eV, whose free energy it follows, and the PAW files Ge, H, O and Si.", "search": "The kicked atoms are given one common velocity, and the rest start still, at 0 K. Velocity Verlet moves them on VASP's forces, with no thermostat and a time step that keeps each move under about 0.1 Å. As bonds stretch, the electrons are solved again from spin-polarised starts, and a lower state is taken. A trial near the threshold then goes back to about where that state became the lower. The energy that it still gains is added to the outward motion of the kicked atoms and their ligands. A trial ends once the leading atom has turned back, or has come clear, with whatever it carries, by 2.5 Å more than the covalent radii's sum and at least 4 Å, or by 0.8 Å less once it's over the whole slab and pulled by under 0.2 eV/Å. One that does neither in 1.6 ps or 700 steps, or that nears the slab's next image, counts as not leaving. One that is clear counts as leaving if it has energy to spare. That is its kinetic energy along the normal, less the binding that remains and the numerical drift of the total energy, of which a hot molecule, or one with atoms that weren't kicked, is charged only its rise's share. The binding comes from the slab and the fragment calculated apart, each neutral and as it stands. Kicks are tried until one that takes it off and one that doesn't lie within 6%. That assumes that a stronger kick never does less, which can fail where the atom runs into others or can take them with it. Where that seemed likely, a weaker kick was tried too.", "limits": "This is one site and one direction, and counts only the first flight. What leaves is taken to be neutral, and the electrons stay in their lowest state that was found. Their total spin is free to change, which a real flight may be too quick for, and would then cost more. There are no vibrations, which would spread the threshold, and no spin–orbit coupling, which would lower it for a heavy open-shell atom. It isn't the ion energy at which sputtering begins, since an ion passes on only part of its energy, and that has to be turned outwards.", "check_against_measurements": "Three thresholds in r²SCAN were checked against electron-beam damage. A threshold's largest part is the energy to free an atom, which was checked by 24 elements' cohesive energies, without zero-point or spin–orbit terms. In r²SCAN those are a mean of 0.36 eV (6%) off, and the differences between elements 0.51 eV (25%), of which 94% have the right sign. The three thresholds meet the marks that were set beforehand, and those differences miss theirs, of 20%. Neither check has a surface of this sort, so it's unchecked.", "slab": "Ge₂₈H₂₄O₄Si₂₈, over 122 Å². The slab was cut from the bulk crystal, with 7 atomic layers and an H-capped back. The lowest 2 layers and their H are held. The best arrangements from annealing with the learned potential PET-MAD-S were at most 0.01 eV lower in DFT. The alloy is one random arrangement, with each layer half Ge and every dimer Si–Ge, whereas Ge gathers at a real face. Its lattice is r²SCAN+rVV10's, from our DFT code. Its free atoms were relaxed in r²SCAN in VASP, to a largest force of 0.02 eV/Å.", "threshold_in_r²SCAN": {"eV": 7.89, "between_eV": [7.676, 8.098], "found": "as the middle of those two kicks, to within 2.7%", "the_Si_leaves_just_above_it_as": "Si(OH)", "ratio_to_the_frozen_removal_energy": 1.33, "note": "After a kick of 7.676 eV, Si(OH) turns back, with any bonds to the slab stretched far or broken. It then still has 0.8 eV of sideways motion, and wasn't followed further, so it might bounce off, and a kick under this threshold remove it in the end."}, "the_kicked_atoms": {"about": "In r²SCAN, before the kick. Bonds are judged by distance, up to 1.25 times the covalent radii's sum, but none is counted between a compound's cations, and only one for an H on a non-metal. Bader's charges scatter by about 0.1 e between like atoms, and divide a bond between the host's own atoms unreliably.", "kicked_mass_Da": 45.1, "depth_of_the_Si_under_the_highest_atom_Å": 2.13, "bonds_to_the_rest_Å": {"Si–Ge": [2.4, 2.47], "Si–Si": [2.37]}, "bonds_within_the_group_Å": {"Si–O": [1.66], "O–H": [0.96]}, "Bader_charges_e": {"the_kicked_Si": 1.05, "the_whole_group": 0.24, "mean_of_the_atoms_that_hold_it": {"Ge": 0.04, "Si": 0.04}}, "the_slab's_gap_on_these_k_points_eV": 1.52}, "frozen_removal_energy": {"about": "The energy to take the kicked atoms far away with every atom frozen, theirs and the slab's, as single points on the r²SCAN structure. The slab and the free atoms are each neutral, and each the lowest that a few starting spins led to. The other methods start from r²SCAN's electronic states, and only rVV10 has long-range dispersion. Nothing relaxes, so it's more than a desorption energy.", "eV": {"r²SCAN": 5.94, "r²SCAN+rVV10": 6.13, "PBEsol": 5.89, "RPBE": 5.09, "HSE06": 6.01}, "the_methods": "agree that it costs energy", "spread_eV": 1.05, "spread_%_of_r²SCAN's": 17.6, "moments_in_r²SCAN_μB": {"free Si(OH)": 1, "the slab that is left": 1.0}}, "trials_in_r²SCAN": [{"kick_eV": 7.676, "outcome": "the Si turned back, while still moving fast sideways", "after_fs": 291, "steps_calculated": 194, "highest_rise_of_the_group's_centre_Å": 4.49, "gained_by_changes_of_spin_state_eV": 0.04, "drift_of_the_total_energy_%_of_the_kick": 1.2}, {"kick_eV": 8.098, "outcome": "Si(OH) leaves", "after_fs": 150, "steps_calculated": 100, "highest_rise_of_the_group's_centre_Å": 4.4, "kinetic_energy_along_the_normal_eV": 0.72, "binding_that_remains_eV": 0.24, "spare_eV": 0.47, "gained_by_changes_of_spin_state_eV": 0.03, "drift_of_the_total_energy_%_of_the_kick": 0.4}, {"kick_eV": 8.617, "outcome": "Si(OH) leaves", "after_fs": 127, "steps_calculated": 85, "highest_rise_of_the_group's_centre_Å": 4.38, "kinetic_energy_along_the_normal_eV": 1.38, "binding_that_remains_eV": 0.33, "spare_eV": 1.01, "gained_by_changes_of_spin_state_eV": 0.04, "drift_of_the_total_energy_%_of_the_kick": 0.8}], "the_slowest_flight_that_left": {"about": "In r²SCAN, after the kick of 8.098 eV. The rise, the kinetic energy and the pull are along the normal, for the centre of mass of the kicked atoms with any ligands that hung on them, less any that have broken away. Their moment is that within the PAW spheres, which hold only part of it.", "columns": ["fs", "rise_Å", "kinetic_energy_eV", "the_cell's_potential_energy_eV", "pull_back_eV_per_Å", "moment_μB"], "rows": [[8.8, 0.51, 7.16, 0.94, 3.38, 0.0], [19.3, 1.04, 5.0, 2.9, 4.35, 0.0], [31.3, 1.54, 3.16, 4.53, 2.3, 0.0], [46.3, 2.04, 2.35, 5.12, 1.05, 0.01], [62.8, 2.54, 1.84, 5.41, 1.08, 0.01], [80.8, 3.01, 1.38, 5.75, 0.83, 0.11], [103.3, 3.51, 1.04, 6.08, 0.5, 0.2], [128.52, 4.02, 0.83, 6.26, 0.39, 0.19]], "hardest_pull_eV_per_Å": 4.38, "at_a_rise_of_Å": 1.11, "as_Si(OH)_comes_clear": {"angle_from_the_normal_deg": 33, "kinetic_energy_of_its_sideways_motion_eV": 0.31, "kinetic_energy_of_its_rotation_and_vibration_eV": 0.15, "kinetic_energy_of_the_slab_eV": 0.65, "largest_move_of_an_atom_of_the_slab_Å": 1.28}}, "tests_of_the_method": {"The frozen removal energy in r²SCAN on a Γ-centred 3×3 mesh": {"eV": 5.94, "difference_eV": 0.0, "difference_%": 0.0}}, "structure": {"about": "In Å, with atoms counted from 0.", "cell": [[11.067, 0.0, 0.0], [0.0, 11.067, 0.0], [0.0, 0.0, 25.2]], "symbols": ["Si", "Si", "Ge", "Si", "Ge", "Si", "Ge", "Ge", "Ge", "Si", "Ge", "Si", "Si", "Si", "Ge", "Ge", "Si", "Ge", "Ge", "Si", "Ge", "Si", "Si", "Ge", "Si", "Ge", "Si", "Ge", "Si", "Ge", "Ge", "Si", "Ge", "Si", "Si", "Ge", "Si", "Ge", "Ge", "Si", "Ge", "Si", "Si", "Ge", "Ge", "Ge", "Si", "Si", "Si", "Ge", "Si", "Ge", "Si", "Ge", "Si", "Ge", "H", "H", "H", "H", "H", "H", "H", "H", "H", "H", "H", "H", "H", "H", "H", "H", "O", "H", "H", "O", "H", "H", "O", "H", "H", "O", "H", "H"], "positions": [[8.3, 5.533, 2.959], [0.0, 8.3, 2.959], [8.3, 0.0, 2.959], [0.0, 2.767, 2.959], [2.767, 5.533, 2.959], [5.533, 8.3, 2.959], [2.767, 0.0, 2.959], [5.533, 2.767, 2.959], [9.683, 4.15, 4.343], [1.383, 6.917, 4.343], [9.683, 9.683, 4.343], [1.383, 1.383, 4.343], [4.15, 4.15, 4.343], [6.917, 6.917, 4.343], [4.15, 9.683, 4.343], [6.917, 1.383, 4.343], [0.049, 5.52, 5.708], [2.754, 8.275, 5.749], [0.003, 0.042, 5.769], [2.721, 2.81, 5.677], [5.539, 5.529, 5.73], [8.255, 8.302, 5.692], [5.547, 11.051, 5.719], [8.334, 2.739, 5.794], [1.363, 4.132, 7.137], [4.164, 6.915, 7.231], [1.402, 9.698, 7.075], [4.116, 1.39, 7.0], [6.94, 4.161, 7.08], [9.662, 6.905, 7.004], [6.904, 9.67, 7.176], [9.719, 1.398, 7.24], [2.726, 5.49, 8.628], [5.539, 8.304, 8.652], [2.773, 11.053, 8.378], [5.534, 2.78, 8.397], [8.284, 5.538, 8.385], [11.05, 8.329, 8.396], [8.341, 11.062, 8.649], [0.038, 2.768, 8.585], [4.215, 4.086, 9.984], [6.984, 6.841, 9.858], [4.087, 9.763, 9.856], [6.833, 1.431, 9.962], [9.641, 4.228, 9.886], [1.292, 6.982, 9.958], [9.768, 9.618, 9.945], [1.454, 1.293, 9.826], [6.045, 5.098, 11.154], [8.798, 7.778, 11.143], [5.005, 0.425, 11.144], [7.767, 3.331, 11.188], [10.534, 6.034, 11.178], [2.258, 8.891, 11.145], [0.489, 10.616, 11.096], [3.262, 2.164, 11.162], [7.483, 4.721, 2.046], [9.133, 6.326, 2.044], [0.831, 9.102, 2.049], [10.237, 7.505, 2.044], [7.467, 10.225, 2.018], [9.121, 0.841, 2.006], [10.257, 1.954, 2.036], [0.807, 3.582, 2.037], [3.584, 6.371, 2.0], [1.93, 4.685, 2.029], [6.342, 9.119, 2.042], [4.724, 7.488, 2.036], [1.928, 10.234, 2.017], [3.598, 0.842, 2.015], [6.372, 3.599, 2.017], [4.704, 1.916, 2.021], [5.567, 5.543, 12.68], [6.11, 6.191, 13.145], [8.359, 8.136, 12.584], [5.363, 10.929, 12.665], [5.916, 0.417, 13.228], [8.173, 2.979, 12.639], [10.866, 5.504, 12.715], [0.342, 6.066, 13.281], [2.658, 8.541, 12.598], [0.002, 11.069, 12.617], [0.577, 0.601, 13.109], [2.816, 2.489, 12.61]], "held_atoms": [0, 1, 2, 3, 4, 5, 6, 7, 8, 9, 10, 11, 12, 13, 14, 15, 56, 57, 58, 59, 60, 61, 62, 63, 64, 65, 66, 67, 68, 69, 70, 71], "kicked_atoms": [48, 72, 73], "direction_of_the_kick": [0, 0, 1], "moves_of_over_0.2_Å_by_the_end_of_the_trial_at_8.098_eV": {"Si 36": [-0.16, -0.11, 0.13], "Ge 40": [0.21, 0.29, 0.12], "Si 41": [-0.22, -0.1, 0.05], "Ge 43": [0.07, 0.2, 0.21], "Ge 44": [-0.22, -0.07, 0.22], "Si 48": [-0.05, -0.38, 4.61], "Ge 49": [-0.17, -0.13, 0.07], "Ge 51": [0.25, -0.26, 0.69], "O 72": [1.7, -1.27, 4.05], "H 73": [1.74, -1.35, 4.11], "H 76": [0.37, -0.8, -0.37], "H 77": [0.88, -0.92, -0.09], "H 82": [-1.23, -0.07, -0.34]}}, "run_times": ["r²SCAN relaxation in VASP (84 atoms): 767 s on 32 vCPUs (Intel Xeon).", "single point in VASP (r²SCAN), 6 runs (81 to 84 atoms): 78 to 946 s each on 32 vCPUs (AMD EPYC).", "single points of a free atom or molecule in VASP, in several spin states (r²SCAN), 3 runs (3 atoms): 45 to 47 s each on 16 vCPUs (AMD EPYC).", "a leg of a r²SCAN trajectory in VASP, 10 runs (84 atoms): 1,985 to 4,687 s each on 32 vCPUs (AMD EPYC, Intel Xeon).", "single points in VASP (r²SCAN, r²SCAN+rVV10, PBEsol, RPBE), 2 runs (81 to 84 atoms): 208 to 752 s each on 32 vCPUs (AMD EPYC).", "single points of a free atom or molecule in VASP, in several spin states (r²SCAN, r²SCAN+rVV10, PBEsol, RPBE) (3 atoms): 64 s on 16 vCPUs (AMD EPYC).", "r²SCAN single point in VASP, with Bader's charges by critic2 (84 atoms): 205 s on 32 vCPUs (AMD EPYC).", "single points in VASP (r²SCAN, HSE06), 2 runs (81 to 84 atoms): 1,173 to 2,265 s each on 32 vCPUs (AMD EPYC).", "single points of a free atom or molecule in VASP, in several spin states (r²SCAN, HSE06) (3 atoms): 44 s on 16 vCPUs (Intel Xeon)."]}